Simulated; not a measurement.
{"formula": "Ag2(NO3)Cl", "space_group": "Pnma", "property": "spin–orbit splittings at the band edges", "method": {"name": "r²SCAN with spin–orbit coupling", "program": "dft", "known_error": "In our tests on 11 semiconductors with no atom heavier than tellurium, r²SCAN's split-off energies were typically 5% under the measured ones (in Carrier and Wei, arXiv:cond-mat/0403409), while its gaps are usually too narrow, and its spin splittings have had only one test against measurement (Sakano et al., arXiv:1205.3005)."}, "notes": ["The bands, and so the gap, were made self-consistent with spin–orbit coupling, with no atom moved.", "The crystal has an inversion, which with time reversal keeps every level twofold, so no band's spins are split.", "Coordinates of k are in the reciprocal axes of the conventional cell.", "The remaining notes are on the crystal's structure and ground state.", "r²SCAN puts Cu's and Ag's filled d levels too high, so such a compound's gap is typically 0.8 to 1.5 eV too narrow, and can close."], "values": {"r²SCAN_gap_without_the_coupling_eV": 2.11, "r²SCAN_gap_with_the_coupling_eV": 2.08, "valence_top_at": "near k = (0, 0.42, 0)", "conduction_bottom_at": "near k = (0.42, 0, 0)", "valence_spin_splitting_meV": 0, "valence_spin_splitting_coefficient_α_eV_Å": 0, "conduction_spin_splitting_meV": 0, "conduction_spin_splitting_coefficient_α_eV_Å": 0}, "structure": {"cell": {"a": 6.508, "b": 5.068, "c": 12.649}, "sites": [["Ag", "4c", 0.1423, 0.25, 0.2495], ["Ag", "4c", 0.2429, 0.25, 0.969], ["N", "4c", 0.1476, 0.25, 0.6478], ["Cl", "4c", 0.3932, 0.25, 0.4113], ["O", "4c", 0.2968, 0.25, 0.7101], ["O", "8d", 0.0709, 0.036, 0.6165]], "relaxed_in": "r²SCAN", "starting_structure": "a measured one from the Crystallography Open Database"}, "ground_state": {"method": "r²SCAN", "program": "dft", "energy_above_hull_meV_per_atom": 1, "magnetic_order": "none"}, "notes_on_the_results": {"notes": ["Without the coupling, neither edge is a threefold level that lies clear of the other bands, so no split-off energy is given."]}, "run_times": {"this_property": ["r²SCAN+SOC single point with band energies (28 atoms, 24 k-points, with a search for the band edges over many further k-points): 27 s on 16 vCPUs (AMD EPYC)."]}}